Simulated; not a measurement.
{"formula": "CaRhIr2Al4", "space_group": "R-3m", "property": "relaxed structure and formation energy", "method": {"name": "r²SCAN", "program": "our DFT code", "known_error": "On alloys and other crystals with few anions or none in our tests, it missed measured formation enthalpies by 0.05 eV per atom and volumes by 1.5% on average. Its competing phases and elements may have used any of our builds. Put on one zero, their energies agreed within 0.13 meV per atom in nine of ten, but about one magnetic run in fifty ended in another state."}, "notes": ["A learned potential took the relaxation's first steps, and DFT finished it. No distortion of lower symmetry was looked for, except any that an order of spins or orbitals brings, so the crystal may be unstable against one.", "The values with spin–orbit coupling rest on a further run, with no atom moved. All the others leave it out. In our tests on six compounds, our DFT code and VASP differed by 0.01 eV per atom on average in the coupling's effect on the formation energy.", "The hull is built from a list of measured and predicted phases of these elements, in the same method. Most of those were relaxed by a learned potential and then loosely by DFT, which in a few left the potential's cell as it was.", "In our tests the cohesive energies of 22 transition metals missed by 0.4 eV per atom on average, and a compound carries its elements' errors in proportion.", "The states at the Fermi level are averaged over about 0.1 eV.", "A label such as Al1 counts that element's sites, in the structure's order.", "The formation energy is relative to fcc Ca, fcc Rh, fcc Ir and fcc Al.", "Our list of phases has no other structure of this formula, so none was compared."], "values": {"formation_energy_eV_per_atom": -0.879, "energy_above_hull_meV_per_atom": 70, "cohesive_energy_eV_per_atom": 5.4, "band_gap_eV": 0.0, "states_at_fermi_level_per_eV_per_atom": 0.13, "unenhanced_sommerfeld_coefficient_mJ_per_K2_per_mol_of_atoms": 0.3, "density_g_per_cm3": 7.89, "volume_Å3_per_atom": 16.71, "magnetic_order": "none", "formation_energy_with_spin_orbit_eV_per_atom": -0.868, "band_gap_with_spin_orbit_eV": 0.0, "states_at_fermi_level_with_spin_orbit_per_eV_per_atom": 0.13, "dimensions_of_bonding": 3, "is_polar": false, "nearest_neighbours_Å": {"Rh–Al": 2.43, "Ir–Al": 2.51, "Ca–Al": 3.1}, "neighbours": {"Ca": "8 Al (6 at 3.10 and 2 at 3.49 Å) and 6 Ir at 3.53 Å", "Rh": "8 Al (2 at 2.43 and 6 at 2.58 Å) and 6 Ir at 3.03 Å", "Ir": "7 Al (3 at 2.51, 3 at 2.60 and 1 at 2.69 Å), 3 Rh at 3.03 Å and 3 Ca at 3.53 Å", "Al1": "3 Rh at 2.58 Å, 4 Ir (3 at 2.60 and 1 at 2.69 Å), 6 Al (3 at 2.88 and 3 at 3.00 Å) and 1 Ca at 3.49 Å", "Al2": "1 Rh at 2.43 Å, 3 Ir at 2.51 Å, 3 Al at 2.88 Å and 3 Ca at 3.10 Å"}, "lowest_mixture_of_other_formulas": [{"formula": "RhIrAl2", "space_group": "Fm-3m", "share_of_atoms": 0.444, "formation_energy_eV_per_atom": -1.107, "structure_is_from": "the Materials Project"}, {"formula": "Ca6Ir7Al16", "space_group": "Fm-3m", "share_of_atoms": 0.403, "formation_energy_eV_per_atom": -0.821, "structure_is_by_analogy": true}, {"formula": "CaIrAl", "space_group": "P4/nmm", "share_of_atoms": 0.125, "formation_energy_eV_per_atom": -0.751, "structure_is_from": "our own calculations"}, {"formula": "RhAl", "space_group": "Pm-3m", "share_of_atoms": 0.028, "formation_energy_eV_per_atom": -1.167, "structure_is_from": "the Materials Project"}], "energy_above_that_mixture_meV_per_atom": 70}, "structure": {"cell": {"a": 4.204, "c": 26.202}, "sites": [["Ca", "3a", 0, 0, 0], ["Rh", "3b", 0, 0, 0.5], ["Ir", "6c", 0, 0, 0.2357], ["Al", "6c", 0, 0, 0.133], ["Al", "6c", 0, 0, 0.4072]], "relaxed_in": "r²SCAN", "before_relaxation": {"source": "a calculated one from the Alexandria database", "space_group": "R-3m", "cell": {"a": 4.235, "c": 26.197}, "sites": [["Ca", "3a", 0, 0, 0], ["Rh", "3b", 0, 0, 0.5], ["Ir", "6c", 0, 0, 0.2362], ["Al", "6c", 0, 0, 0.1326], ["Al", "6c", 0, 0, 0.4058]]}}, "notes_on_the_results": {"notes": ["No lower state came from starting with parallel spins."]}, "run_times": {"relaxation_and_ground_state": ["The learned potential PET-MAD, first guess at the structure, which DFT may not use (8 atoms): 10 s on 4 vCPUs (Intel Xeon).", "Our DFT code, r²SCAN single point, 5 runs (8 atoms): from 5 s (338 k-points, light settings) to 11 s (338 k-points, spin-polarised, light settings) on 4 vCPUs (AMD EPYC), summing to 41 s.", "Our DFT code, r²SCAN relaxation (8 atoms, 338 k-points, 5 steps): 6 s on 16 vCPUs (AMD EPYC).", "Our DFT code, r²SCAN single point with band energies (8 atoms, 392 k-points, bands at 208 k-points): 11 s on 16 vCPUs (AMD EPYC).", "Our DFT code, r²SCAN single point with density of states (8 atoms, 196 k-points, 1,568-point k-mesh for the density of states): 7 s on 4 vCPUs (AMD EPYC).", "Our DFT code, r²SCAN+SOC single point with density of states (8 atoms, 196 k-points, 1,568-point k-mesh for the density of states): 19 s on 16 vCPUs (AMD EPYC).", "Together these used 13 vCPU-minutes."]}}